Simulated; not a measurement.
{"formula": "CaSb4O4(SO4)2(OH)2·2H2O", "space_group": "C2/c", "property": "refractive index and optical absorption", "method": {"name": "r²SCAN+rVV10 by independent particles, moved to HSE06's gap, without excitons, local fields, phonons or spin–orbit coupling", "program": "dft", "known_error": "In our tests on 54 crystals with direct gaps over 1.2 eV, it missed the refractive index measured below the gap by 3% on average, while Abbe numbers were about a quarter too high, and absorption near the edge was often only half the measured."}, "notes": ["Local fields would lower the index and the absorption most for light polarised perpendicular to its layers. In our tests on four layered semiconductors, that index less the one within the layers was 0.2 to 0.6 too high, so a large birefringence may be half the real one, and a small one many times too small or of the wrong sign. If p, d or f levels of Sb form a band edge, spin–orbit coupling mixes them, which can brighten a weak or forbidden transition, though not one that parity forbids, and can shrink the spread between polarisations.", "The remaining notes are on the crystal's structure and ground state.", "The gap in r²SCAN+rVV10 is typically 20 to 30% too narrow, by our tests."], "values": {"refractive_index_at_long_wavelengths": 1.87, "electronic_permittivity": 3.5, "refractive_index_at_589_nm": 1.91, "refractive_index_at_589_nm_by_polarisation": {"perpendicular to the bc plane": 1.87, "along b": 1.9, "along c": 1.95}, "birefringence_at_long_wavelengths": 0.077, "birefringence_at_589_nm": 0.087, "abbe_number": 32, "onset_of_direct_absorption_at_1_per_μm_eV": 5.17, "onset_above_band_gap_eV": 0.22, "onset_of_direct_absorption_at_10_per_μm_eV": 5.36, "direct_absorption_at_589_nm_per_μm": 0, "efficiency_of_an_ideal_solar_cell_0.5_μm_thick_by_direct_absorption_percent": 0.0}, "structure": {"cell": {"a": 24.43, "b": 5.539, "c": 10.154, "beta": 95.03}, "sites": [["Ca", "4e", 0, 0.1894, 0.25], ["Sb", "8f", 0.1838, 0.05, 0.238], ["Sb", "8f", 0.2068, 0.5012, 0.4909], ["H", "8f", 0.0522, 0.4068, 0.6058], ["H", "8f", 0.0545, 0.3421, 0.7577], ["H", "8f", 0.1199, 0.422, 0.2188], ["S", "8f", 0.0788, 0.0194, 0.4779], ["O", "8f", 0.0468, 0.1364, 0.8813], ["O", "8f", 0.0557, 0.4764, 0.6951], ["O", "8f", 0.06, 0.2711, 0.4511], ["O", "8f", 0.0712, 0.0501, 0.1153], ["O", "8f", 0.1389, -0.0013, 0.9609], ["O", "8f", 0.1601, 0.3901, 0.2332], ["O", "8f", 0.2379, 0.1797, 0.3848], ["O", "8f", 0.2385, 0.1818, 0.1113]], "relaxed_in": "r²SCAN+rVV10", "starting_structure": "a measured one from the Crystallography Open Database"}, "ground_state": {"method": "r²SCAN+rVV10", "program": "dft", "energy_above_hull_meV_per_atom": 0, "magnetic_order": "none"}, "notes_on_the_results": {"notes": ["Every transition is moved up by 0.80 eV, which makes the least direct gap 4.95 eV, as in HSE06. That is also its band gap, to within 0.02 eV.", "The transition across r²SCAN+rVV10's least direct gap, at Γ, is forbidden or nearly so: its Kane energy 2|p|²/m is under 0.01 eV. The first transition at that point whose mean Kane energy is 1 eV or more lies 0.74 eV higher.", "Some polarisation reaches 1 per μm at 5.11 eV, and at 5.22 eV all of them do, a spread of 0.11 eV. The first polarisation lies at 3° from c and the last at 18° from a, 79° apart.", "Up to 12 eV, the mean ε₂, smoothed by 0.1 eV, has peaks of 3.8 at 5.7 eV, 3.3 at 6.3 eV, 4.0 at 7.7 eV and 2.8 at 9.9 eV.", "The onsets share the error of HSE06's gap. In our tests on crystals other than halides to which it gave 4 to 6 eV, HSE06 missed 14 measured band gaps by 0.4 eV on average, nearly always too narrow, and 28 edges of absorption by as much, either way."]}, "run_times": {"this_property": ["HSE06 single point with band energies (58 atoms, 10 k-points, bands at 5 k-points): 33 s on 32 vCPUs (AMD EPYC).", "r²SCAN+rVV10 single point with independent-particle optics (58 atoms, 30 k-points, 349 bands, k·p interpolation between the k-points): 72 s on 16 vCPUs (AMD EPYC).", "r²SCAN+rVV10 single point with independent-particle optics (58 atoms, 30 k-points, 1 k-point for the optics, 103 empty bands): 46 s on 16 vCPUs (AMD EPYC).", "Together these used 49 vCPU-minutes."]}}